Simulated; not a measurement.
{"formula": "Tl4TmBi3S8", "space_group": "R-3m", "property": "refractive index and optical absorption", "method": {"name": "r²SCAN+rVV10 by independent particles, moved to HSE06's gap, without excitons, local fields, phonons or spin–orbit coupling", "program": "our DFT code", "known_error": "We have no test with 4f electrons held in the core, and in our tests on 54 other crystals with direct gaps over 1.2 eV, it missed the refractive index measured below the gap by 3% on average."}, "notes": ["The remaining notes are on the crystal's structure and ground state.", "Tm is calculated as trivalent, with its 4f electrons held in the core, so their moment and levels are left out. Its PAW file is pslibrary's, regenerated with an added f projector that was set by agreement with VASP.", "Tm's empty 4f level may really lie below the conduction band, and narrow the gap.", "Without spin–orbit coupling, the gap in r²SCAN+rVV10 of a compound of Pb, Bi or Po can be far wider than the real one, as it is in PbTe and Bi₂Te₃."], "caution": "Some of these results are doubtful; see the notes after them.", "structure": {"cell": {"a": 8.116, "c": 22.143}, "sites": [["Tl", "3a", 0, 0, 0], ["Tl", "9e", 0.5, 0, 0], ["Tm", "3b", 0, 0, 0.5], ["Bi", "9d", 0.5, 0, 0.5], ["S", "6c", 0, 0, 0.2381], ["S", "18h", 0.161, 0.839, 0.5685]], "relaxed_in": "r²SCAN+rVV10", "starting_structure": "a calculated one from the Alexandria database"}, "values": {"refractive_index_at_long_wavelengths": 3.3, "electronic_permittivity": 10.9, "refractive_index_at_589_nm": 3.99, "refractive_index_at_589_nm_by_polarisation": {"across c": 3.92, "along c": 4.12}, "birefringence_at_long_wavelengths": 0.063, "birefringence_at_589_nm": 0.203, "abbe_number": null, "onset_of_direct_absorption_at_1_per_μm_eV": 1.54, "onset_above_band_gap_eV": 0.48, "onset_of_direct_absorption_at_10_per_μm_eV": 2.31, "direct_absorption_at_589_nm_per_μm": 5.8, "efficiency_of_an_ideal_solar_cell_0.5_μm_thick_by_direct_absorption_percent": 20.0}, "ground_state": {"method": "r²SCAN+rVV10", "program": "our DFT code", "energy_above_hull_meV_per_atom": 1, "magnetic_order_without_4f_moments": "none"}, "notes_on_the_results": {"notes": ["Every transition is moved up by 0.24 eV, which makes the least direct gap 1.06 eV, as in HSE06. That is also its band gap. The calculated cell is nearly 4 copies of a smaller one, whose bands it folds together, so the least direct gap here may be an indirect gap of that smaller cell.", "The transition across r²SCAN+rVV10's least direct gap, at Γ in this cell's folded zone, is weak: its Kane energy 2|p|²/m is 0.15 eV, as a mean over polarisations (0.00 across c and 0.45 along c). The first transition at that point whose mean Kane energy is 1 eV or more lies 0.34 eV higher.", "Direct absorption that is under 1 per μm, but can still matter in a thick piece, begins at the least direct gap of 1.06 eV.", "The polarisations' onsets lie close together: their spread, from where one reaches 1 per μm to where all do, is 0.02 eV.", "Up to 8 eV, the mean ε₂, smoothed by 0.1 eV, has a peak of 24 at 3.6 eV.", "Light of 589 nm lies above the direct gap, so the index there is the real part of a complex one, which we haven't tested and which can change fast with the wavelength. The mean index rises by 0.3231 from 656 to 486 nm, for an Abbe number of 9.3, which doesn't count, since the crystal absorbs at or near those wavelengths.", "Sunlight (AM1.5G) offers 45.3 mA/cm² above the band gap of 1.06 eV, of which a film 500 nm thick on a mirror, with no reflection at its front, absorbs 28.8. With only the radiative loss of a perfect absorber with that gap, a film's efficiency would be 20.0%.", "With Tl and Bi, spin–orbit coupling could lower the edge by anything from almost nothing to about 1.2 eV, and no value from this spectrum is corrected for that. If p, d or f levels of Tl and Bi form a band edge, spin–orbit coupling mixes them, which can brighten a weak or forbidden transition, though not one that parity forbids. The 4f electrons of Tm are held in the core, so every transition from or to them is missing, and the real crystal can absorb light below these onsets.", "Spin–orbit coupling, which is left out, may take much of so narrow a gap or invert it, which would make this spectrum's edge false.", "The onsets share the error of HSE06's gap. We have no test on a narrow gap among heavy atoms with 4f electrons in the core, and in our tests on 56 compounds of Tl, Pb or Bi, HSE06 without spin–orbit coupling missed the measured gap by 0.5 eV on average, and was usually too wide.", "The remaining notes are on the crystal's structure and ground state.", "A further run in VASP shows that spin–orbit coupling may open, close or invert a gap in the ground state."]}, "run_times": {"this_property": ["Our DFT code, HSE06 single point with band energies (16 atoms, 50 k-points, bands at 2 k-points): 9.6 min on 16 vCPUs (Intel Xeon).", "Our DFT code, r²SCAN+rVV10 single point with independent-particle optics (16 atoms, 108 k-points, 159 bands, k·p interpolation between the k-points): 1.8 min on 4 vCPUs (Intel Xeon).", "Our DFT code, r²SCAN+rVV10 single point with independent-particle optics (16 atoms, 108 k-points, 1 k-point for the optics, 30 empty bands): 61 s on 4 vCPUs (Intel Xeon).", "Together these used 2.7 vCPU-hours."]}}